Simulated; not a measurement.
{"material": "amorphous Sb₂₇As₁₈Se₅₅", "family": "infrared chalcogenide glasses", "design": {"base": "Se", "second": "Sb", "second_percent": 27, "third": "As", "third_percent": 18, "fourth": null, "fourth_percent": 0}, "nominal_atomic_percent": {"As": 18.0, "Sb": 27.0, "Se": 55.0}, "method": "One cell of this glass, which learned potentials quenched from the melt and DFT then relaxed. One cell's values scatter about the glass's. The melts were cooled under a load, which was chosen to bring six trial glasses near their measured densities. So fast a quench leaves more disorder than a real glass has, and the composition may really crystallise or unmix. VASP then calculated the cells in r²SCAN+rVV10 at one k-point, without spin. A cell counts as relaxed if no force is over 0.15 eV/Å. A learned potential proposes how the ions follow a strain or a field, and directions in which it slides are pinned. That can leave one cell's modulus a fifth too high. The moduli are Voigt's averages, an upper bound. Neighbours are counted within 0.4 Å of the sum of their covalent radii but not across four-membered rings, and their means are over the atoms. The mean bond length averages each kind of bond's median. The formation energy is from the elements' crystals and molecules, whose runs had their own cutoff and k-meshes, with no correction. The electrons' responses are plain r²SCAN's. The spectrum is of independent electrons on a finer mesh, with the empty bands raised by HSE06's shift. Tauc's line is fitted where α is 100,000 to 400,000 per cm. The index is at 1550 nm, from that spectrum alone. The index leaves out the defects' absorption, below the Tauc gap or under 0.25 eV in r²SCAN. A nearly gapless cell's index can be a fifth from the others'.", "check_against_measurements": {"summary": "Against measurements on chalcogenide films and glasses, this method's mean error, and its root-mean-square error in a change, were: density 3% low and 4% (32 cases, and 1 with no value); Young's modulus 14% low and 20% (32 cases); index 7% high and 11% (18 cases); dielectric constant κ 4% high and 24% (8 cases, and 2 with no value); Tauc gap 22% low and 29% (27 cases). Over amorphous materials of all sorts, they were 1% high and 2% for 50 bond lengths, and 1% high and 13% for 53 coordination numbers. Between like materials the Tauc gap did no better than predicting no change. There were too few cases to judge dielectric constant κ. No formation energy or thermal conductivity was compared.", "properties": {"density": {"bar": "met", "least_change_taken_as_resolved": "10%"}, "Young's modulus": {"bar": "missed, with an error in a change of 20%, against a bar of 13% and 44% for predicting no change", "least_change_taken_as_resolved": "22%"}, "refractive index": {"bar": "missed, with an error in a change of 11%, against a bar of 3.5% and 22% for predicting no change", "least_change_taken_as_resolved": "13%"}, "mean bond length": {"bar": "missed, with an error in a change of 2.7% among films, against a bar of 2% and 22% for predicting no change", "least_change_taken_as_resolved": "4%"}, "mean coordination number": {"bar": "missed, with an error in a change of 13% (15% among films), against a bar of 10% and 69% for predicting no change", "least_change_taken_as_resolved": "17%"}}, "failed": {"Tauc gap, between like materials": "an error in a change of 29%, against a bar of 9% and 24% for predicting no change"}}, "atoms_in_the_cell": {"As": 18, "Sb": 28, "Se": 56}, "density_g_per_cm3": 5.119, "youngs_modulus_gpa": 20.21, "mean_coordination": 2.51, "mean_bond_length_angstrom": 2.586, "formation_energy_ev_per_atom": -0.125, "bulk_modulus_gpa": 17.501, "shear_modulus_gpa": 7.728, "failures": [], "structure_from_the_learned_potential": {"cubic_cell_side_angstrom": 14.52, "positions_angstrom": {"As": [[2.685, 4.822, 4.08], [13.605, 10.246, 8.147], [6.932, 12.732, 4.733], [3.208, 13.456, 10.039], [9.811, 1.974, 7.745], [3.652, 9.145, 9.736], [9.03, 0.422, 10.519], [13.762, 3.809, 14.248], [11.493, 13.69, 2.217], [1.548, 11.891, 9.151], [14.122, 5.947, 12.969], [7.244, 11.226, 6.725], [2.869, 10.373, 7.719], [6.047, 8.869, 0.357], [1.822, 13.2, 14.234], [5.531, 10.657, 10.554], [9.667, 0.678, 14.07], [8.924, 12.439, 9.853]], "Sb": [[10.135, 5.577, 5.305], [9.234, 3.61, 11.377], [9.455, 9.739, 6.272], [3.673, 10.338, 4.066], [1.504, 1.958, 12.426], [3.376, 0.081, 4.182], [3.113, 6.376, 14.397], [7.188, 4.525, 7.527], [11.655, 0.498, 11.207], [9.566, 9.37, 13.258], [13.174, 0.227, 8.652], [7.16, 6.867, 11.926], [12.645, 11.383, 11.555], [6.511, 2.115, 3.166], [1.01, 6.969, 9.686], [13.683, 5.801, 2.683], [10.443, 3.132, 2.041], [0.24, 4.48, 6.726], [11.778, 8.35, 8.965], [5.714, 6.133, 3.062], [2.81, 0.907, 8.207], [4.86, 0.828, 13.906], [13.738, 1.469, 3.444], [6.878, 10.895, 2.789], [9.684, 8.256, 2.738], [13.764, 11.16, 1.468], [4.77, 4.439, 10.285], [0.511, 11.145, 4.962]], "Se": [[6.105, 2.641, 8.93], [11.658, 7.527, 4.343], [0.7, 7.428, 14.512], [11.76, 4.923, 0.584], [6.108, 4.56, 12.517], [9.693, 6.12, 11.743], [0.68, 13.98, 12.254], [7.962, 14.343, 12.634], [7.624, 7.068, 0.133], [12.157, 2.092, 7.157], [12.604, 3.85, 4.137], [8.692, 2.844, 14.517], [10.689, 11.777, 13.185], [11.25, 11.868, 9.371], [0.93, 8.914, 7.232], [4.534, 5.688, 5.383], [11.802, 3.096, 11.472], [2.603, 1.711, 0.307], [4.985, 3.857, 1.941], [4.354, 8.367, 13.145], [0.879, 6.35, 4.871], [7.454, 9.703, 9.647], [11.616, 0.238, 4.364], [4.312, 11.348, 1.856], [3.497, 7.347, 2.282], [1.937, 10.326, 10.976], [0.434, 12.95, 3.007], [3.829, 1.818, 11.3], [11.223, 8.797, 0.765], [8.684, 13.02, 7.549], [0.111, 9.332, 3.097], [9.623, 4.263, 8.711], [12.56, 8.776, 11.413], [8.98, 5.115, 2.986], [12.711, 0.953, 1.046], [4.088, 12.89, 13.404], [1.624, 14.079, 6.269], [13.131, 6.123, 8.925], [4.613, 12.588, 5.391], [9.746, 10.702, 3.846], [5.932, 9.155, 4.531], [0.789, 4.004, 1.591], [1.904, 2.947, 5.423], [5.244, 12.577, 9.055], [0.589, 1.906, 9.251], [6.253, 6.42, 9.164], [5.556, 0.026, 1.986], [8.261, 7.366, 5.917], [1.055, 10.89, 14.119], [1.46, 5.195, 11.665], [12.697, 11.228, 6.148], [2.281, 5.37, 8.099], [9.154, 14.135, 1.667], [8.771, 2.487, 5.739], [5.118, 1.622, 5.333], [7.343, 10.641, 13.804]]}}, "structure_relaxed_by_dft": {"cubic_cell_side_angstrom": 14.387, "positions_angstrom": {"As": [[2.558, 4.694, 4.112], [13.385, 10.27, 8.079], [6.841, 12.54, 4.558], [3.154, 13.251, 10.147], [9.886, 1.73, 7.572], [3.809, 8.895, 9.482], [9.117, 0.611, 10.259], [13.451, 3.7, 14.113], [11.148, 13.328, 1.982], [1.501, 11.537, 9.584], [13.837, 5.918, 12.898], [7.139, 11.156, 6.675], [2.758, 10.405, 7.767], [6.177, 8.38, 0.454], [2.151, 13.134, 14.187], [5.623, 10.444, 10.363], [9.322, 0.844, 13.919], [8.794, 12.456, 9.775]], "Sb": [[10.033, 5.634, 5.257], [9.372, 3.667, 11.111], [9.392, 9.762, 6.22], [3.412, 10.312, 3.856], [1.552, 2.012, 12.335], [3.37, 0.19, 3.964], [2.951, 6.181, 0.042], [7.299, 4.373, 7.249], [11.67, 0.581, 11.153], [9.541, 9.229, 13.204], [13.271, 0.032, 8.702], [7.273, 6.843, 11.586], [12.399, 11.456, 11.513], [6.469, 2.249, 3.142], [0.88, 7.02, 9.583], [13.386, 5.661, 2.763], [10.171, 3.074, 2.153], [0.074, 4.333, 6.748], [11.52, 8.404, 8.912], [5.53, 6.279, 3.23], [2.791, 0.691, 8.142], [4.975, 1.028, 13.734], [13.389, 1.178, 3.471], [6.779, 10.329, 3.032], [9.824, 8.375, 2.717], [13.753, 11.219, 1.292], [4.814, 4.48, 10.014], [0.445, 11.174, 4.942]], "Se": [[6.058, 2.616, 8.651], [11.649, 7.557, 4.461], [0.573, 7.312, 0.124], [11.434, 4.787, 0.559], [6.312, 4.485, 12.146], [9.817, 6.213, 11.267], [0.794, 13.858, 12.298], [7.758, 0.089, 12.28], [7.949, 6.851, 14.289], [12.231, 1.596, 6.906], [12.241, 3.769, 4.25], [8.21, 2.842, 0.279], [10.341, 11.792, 13.018], [11.11, 11.863, 9.24], [0.826, 8.936, 7.1], [4.386, 5.547, 5.478], [11.962, 3.175, 11.223], [2.712, 1.835, 0.311], [4.94, 4.034, 1.942], [4.45, 8.008, 13.137], [0.718, 6.21, 4.862], [7.701, 9.756, 9.412], [11.273, 14.253, 4.213], [4.583, 11.054, 1.723], [3.202, 7.263, 2.425], [2.399, 9.912, 11.195], [0.539, 12.966, 2.94], [3.894, 1.871, 11.214], [11.39, 8.811, 0.715], [8.434, 13.068, 7.465], [14.201, 9.38, 3.049], [9.746, 4.077, 8.468], [12.488, 8.851, 11.313], [8.825, 5.187, 2.991], [12.426, 0.822, 1.028], [4.361, 12.899, 13.232], [1.516, 13.916, 6.189], [12.869, 6.177, 8.867], [4.488, 12.504, 5.209], [9.837, 10.796, 3.797], [5.367, 8.98, 4.908], [0.555, 3.8, 1.653], [1.769, 2.83, 5.481], [5.193, 12.46, 9.037], [0.675, 1.908, 9.178], [6.405, 6.357, 8.846], [5.479, 0.147, 2.001], [8.13, 7.558, 5.615], [1.468, 10.792, 14.145], [1.332, 5.241, 11.591], [12.519, 11.423, 6.125], [2.119, 5.314, 8.071], [8.825, 13.855, 1.452], [8.772, 2.229, 5.604], [4.987, 1.719, 5.264], [7.345, 10.409, 14.08]]}}, "run_times": ["melt and quench on a learned NEP in LAMMPS, and an anneal on PET-MAD-S 1.6, 6 runs (98 to 102 atoms): 990 to 1,109 s each on 4 vCPUs (AMD EPYC).", "r²SCAN+rVV10 relaxation in VASP, 6 runs (98 to 102 atoms): 647 to 1,372 s each on 16 vCPUs (AMD EPYC, Intel Xeon).", "r²SCAN response to a field in VASP, with no result: 76 s on 16 vCPUs (AMD EPYC).", "r²SCAN+rVV10 elastic constants in VASP, 6 runs (98 to 102 atoms): 628 to 1,619 s each on 16 vCPUs (AMD EPYC, Intel Xeon).", "HSE06 levels in VASP, 4 runs (98 to 102 atoms): 156 to 235 s each on 16 vCPUs (AMD EPYC).", "r²SCAN optical spectrum in VASP, 4 runs (98 to 102 atoms): 544 to 729 s each on 16 vCPUs (AMD EPYC).", "r²SCAN response to a field in VASP, 3 runs (98 to 102 atoms): 1,453 to 2,838 s each on 16 vCPUs (AMD EPYC).", "r²SCAN+rVV10 force constants in VASP, 3 runs (98 to 102 atoms): 597 to 825 s each on 16 vCPUs (AMD EPYC)."]}